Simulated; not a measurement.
{"formula": "LiNbO3", "space_group": "R3c", "property": "point defect", "of": {"defect": "Zn on Li's site"}, "method": {"name": "HSE06 supercell at one k-point, with the atoms relaxed from where r²SCAN left them after a search in PBEsol, and corrected for its size, with r²SCAN's changes of energy in a larger supercell of 190 atoms", "program": "VASP 6.6.1, with our DFT code for the band gap and the permittivities, and pydefect 0.10.1 for the correction", "known_error": "Twenty donors' levels were 0.13 eV from measured ones on average, but the eight deeper than 0.1 eV were 0.3 off and the worst 1.2; those tests had no larger supercell and no relaxation in the hybrid. This method failed a later check on impurities of many sorts, though it would have passed without the cases in Ge. It missed 11 of 52 measured levels, and we allowed at most a fifth. With each missed one put at a band edge, it was off by 17% of the gap on average, and a guess of mid-gap by 24%. That leaves out 54 more, which it hadn't settled or hadn't been run for. Of the 33 in hosts other than Ge it missed 2, and was off by 9%, against that guess's 24%."}, "notes": ["Charges from +1 to −1 were calculated, in a supercell of 80 atoms whose images lie 10.3 Å apart. There, at one mean-value k-point, away from Γ, VASP relaxed twelve defect structures with PBEsol, and then, with r²SCAN, the best at each charge that the defect held. A relaxation stops, often at its first step in the second functional, once it is predicted to gain under 4 meV more in the first or 8 meV in the second, and that gain is counted. One that runs out of steps may have up to 50 meV left. The size correction (after Kumagai and Oba) uses a static permittivity of 24 to 39 by axis.", "Only the nearest neighbours are listed, so longer bonds may be left out.", "In such a compound of Nb, HSE06's gap may be too wide as well as too narrow, and the levels' depths err with it.", "The remaining notes are on the crystal's structure and ground state.", "In a wide-gap oxide of Ti, V, Nb, Ta, Mo or W, the gap in r²SCAN is typically 0 to 15% below the measured edge of absorption, by our tests."], "caution": "Some of these results are doubtful; see the notes after them.", "values": {"host_band_gap_eV": 5.12, "stable_charges": null, "transition_levels": [{"charges": "+1/0", "above_valence_band_eV": null, "below_conduction_band_eV": null}]}, "structure": {"cell": {"a": 5.137, "c": 13.885}, "sites": [["Li", "6a", 0, 0, 0], ["Nb", "6a", 0, 0, 0.2178], ["O", "18b", 0.0448, 0.3436, 0.2808]], "relaxed_in": "r²SCAN", "starting_structure": "a measured one from the Crystallography Open Database"}, "ground_state": {"method": "r²SCAN", "program": "our DFT code", "energy_above_hull_meV_per_atom": 0, "magnetic_order": "none"}, "notes_on_the_results": {"notes": ["VASP then relaxed the perfect cell and three of the defect's structures in HSE06, on the same lattice. The perfect cell's atoms moved by up to 0.03 Å, which gained 0.18 eV, and the defect's structures were given the same moves beforehand. The valence-band top is the perfect cell's highest level, moved by r²SCAN's step from its k-point to the true top. The gap of 5.12 eV is HSE06's by our DFT code on r²SCAN's structure, plus the 0.09 eV by which relaxing widened it at the cell's k-point.", "The study in r²SCAN has these doubts. An electron traps itself beside it by 0.47 eV, and in the perfect crystal by 0.37 eV, so the defect hardly binds it, and the energy and levels at a charge of 0 aren't counted. The hybrid started only from its structures, so a level beside a charge of 0 isn't settled here either.", "With r²SCAN, VASP also relaxed the states that are stable or nearly so in a larger supercell, of 190 atoms whose images lie 13.7 Å apart, and corrected them likewise. That changed their energies by 0.00 eV at +1 and 0.00 eV at 0. HSE06 wasn't run in that cell, and its energies at those charges are given the same changes.", "As the Fermi level rises through the gap, the defect's charge seems to go from +1 to 0. (+1/0) isn't settled, and came out 4.55 eV above the valence-band top and 0.57 eV below the conduction-band bottom. No negative state was found to be stable in the gap (but no starting structure put a second electron into the first one's distortion).", "Counting from the valence-band top, the study from r²SCAN's energies, in HSE06's gap of 5.03 eV on r²SCAN's structure, has (+1/0) at 4.56 eV. That study's energy at a charge of 0 isn't plain r²SCAN's, whose self-interaction tends to spread a carrier. The trapped electron's energy is taken from its orbital, as calculated in the same structure without that carrier. Not all of that study's levels are settled.", "At a charge of +1, it has 6 O at 2.01 to 2.24 Å, where Li had 6 O at 2.07 to 2.25 Å. At a charge of 0, with one unpaired electron and 60% of the atoms' spin on one Nb, it has 6 O at 1.98 to 2.31 Å, where Li had 6 O at 2.07 to 2.25 Å.", "The defect's own relaxation in HSE06 gained 0.01 eV at +1 and 0.03 eV at 0. With self-interaction taken out, the study in r²SCAN traps an electron 0.47 eV from the conduction-band bottom, at a charge of 0. Methods can differ by half an eV or more on such a carrier, even on one structure.", "The following capture's numbers are only for information, and aren't settled, since its level isn't. At a charge of 0 the defect can capture a hole from the valence-band top, which frees 4.55 eV. The atoms then move, by 1.6 amu^½ Å in mass-weighted distance, and give 0.70 eV to phonons, so the emission peaks at 3.85 eV. Of that relaxation, 0.27 eV is the correction for the cell's size, mostly for the ions' polarisation beyond it. The motion and its forces are only those within the cell. By the forces that set off that motion, the phonons' mean energy is 87 meV, and so the Huang–Rhys factor is 8.0. That makes the band 0.58 eV wide at half its height in the cold, and 0.60 eV at 300 K. The two states' parabolas cross 5.3 eV up, which is the classical barrier to capture without light. Any error in HSE06's gap passes into these energies.", "At a charge of −1 the extra electrons spread widely from each of the search's usual starting structures that settled in PBEsol, whose conduction band lies too low. So four distorted starting structures were relaxed again at a k-point where that band lies 0.21 eV higher. None gave a settled structure with those electrons localised in the gap. A DX centre isn't ruled out.", "These further numbers aren't settled. Another state at a charge of 0 isn't counted, since a carrier has a wide orbital, which in so small a cell gains too much by exchange with itself. If it is counted, then by HSE06's own states, at +1 and 0, (+1/0) lies 0.63 eV below the conduction-band bottom. The energy of so spread an electron depends on the cell. At its one k-point, the perfect crystal's lowest empty level lies 0.00 eV above the conduction-band bottom, and the electron gains up to 0.15 eV by exchange with itself.", "This defect has settled charges or levels only in r²SCAN, so no other functional confirms them.", "Across a series of dopants on Li's site in this crystal, r²SCAN, HSE06 and DD-RSH-CAM mostly agree on the trend of the levels that all three give as values. Among 10 dopants, 13 pairs of those levels have the same charges and lie at least 5% of the gap apart in some functional, and all three put 11 of these pairs in the same order. That leaves out any level that one of them doesn't settle, on which they may agree less. On whether a dopant can turn positive, negative, both or neither anywhere in the gap, they agree for 7 of the 7 whose stable charges all three give."]}, "run_times": {"this_property": ["Our DFT code, r²SCAN single point (10 atoms, 108 k-points): 6 s on 4 vCPUs (AMD EPYC).", "Our DFT code, HSE06 single point with band energies (10 atoms, 4×4×4 k-mesh, bands at 5 k-points): 23 s on 16 vCPUs (AMD EPYC).", "Our DFT code, r²SCAN single point with band energies (10 atoms, 6×6×6 k-mesh, bands at 4 k-points): 8 s on 4 vCPUs (AMD EPYC).", "Our DFT code, r²SCAN DFPT Γ-point phonons, permittivity and Born charges with their ground state (10 atoms, 108 k-points, further k-points of its own for the field's response): 26 s on 4 vCPUs (AMD EPYC 9R45).", "pydefect, finite-size charge corrections, 23 runs: 1 to 3 s each on 4 vCPUs, summing to 50 s.", "Its runs, timed or not, include those on the perfect crystal, and the semilocal search for the defect's structures."]}}